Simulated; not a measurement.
{"formula": "AgGaI2Br2", "space_group": "P1", "property": "Bader charges", "method": {"name": "r²SCAN+rVV10, with Bader's analysis of the density", "program": "our DFT code", "known_error": "In our tests on over 100 crystals, our DFT code's and VASP's mean charges of an element differed by 0.01 e in the median, and by about 0.3 e at most, in perchlorates, where our DFT code's match a calculation with all the electrons."}, "notes": ["A Bader charge is not an oxidation state: in a salt it's usually smaller, and in an alloy it also counts how the atoms share the space.", "Our own script averages the atoms' charges, and gives any maximum of the density on a bond between two like atoms of a non-metal or metalloid to those atoms.", "The values leave out spin–orbit coupling.", "The remaining notes are on the crystal's structure and ground state.", "r²SCAN+rVV10 puts Cu's and Ag's filled d levels too high, so such a compound's gap is typically 1 to 2 eV too narrow, and can close.", "With spin–orbit coupling a gap in r²SCAN+rVV10 is usually too narrow, so it needn't be nearer the real one than the gap without."], "structure": {"cell": {"a": 6.098, "b": 6.067, "c": 7.001, "alpha": 113.86, "beta": 115.18, "gamma": 90.33}, "sites": [["Ag", "1a", 0, 0, 0], ["Ga", "1a", 0.7652, 0.2472, 0.4992], ["I", "1a", 0.4203, 0.8578, 0.2514], ["I", "1a", 0.6145, 0.5844, 0.7451], ["Br", "1a", 0.1245, 0.1552, 0.7387], ["Br", "1a", 0.8608, 0.379, 0.2642]], "relaxed_in": "r²SCAN+rVV10", "starting_structure": "a calculated one from the Open Quantum Materials Database"}, "values": {"mean_charges_e": {"Ag": 0.41, "Ga": 1.22, "I": -0.32, "Br": -0.49}, "mean_basin_volumes_Å3": {"Ag": 25.0, "Ga": 14.0, "I": 46.4, "Br": 38.7}}, "ground_state": {"method": "r²SCAN+rVV10", "program": "our DFT code", "energy_above_hull_meV_per_atom": 4, "magnetic_order": "none"}, "run_times": {"this_property": ["Our DFT code, r²SCAN+rVV10 single point with Bader charges (6 atoms, 180 k-points): 22 s on 16 vCPUs (Intel Xeon)."]}}